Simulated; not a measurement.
{"formula": "Hf2CuGa", "space_group": "Amm2", "property": "Bader charges", "method": {"name": "r²SCAN, with Bader's analysis of the density", "program": "our DFT code", "known_error": "In our tests on over 100 crystals, our DFT code's and VASP's mean charges of an element differed by 0.01 e in the median, and by about 0.3 e at most, in perchlorates, where our DFT code's match a calculation with all the electrons."}, "notes": ["Sites are numbered by element in the order of the structure's list, and are given only where an element's atoms differ by 0.05 e or more.", "A Bader charge is not an oxidation state: in a salt it's usually smaller, and in an alloy it also counts how the atoms share the space.", "Our own script averages the atoms' charges, and gives any maximum of the density on a bond between two like atoms of a non-metal or metalloid to those atoms.", "Electrons between the atoms, as in an electride, count as an atom's unless the density has a maximum there.", "The values leave out spin–orbit coupling."], "values": {"mean_charges_e": {"Hf": 1.26, "Cu": -1.25, "Ga": -1.27}, "charges_of_unlike_sites_e": {"Hf1": 1.22, "Hf2": 1.29}, "mean_basin_volumes_Å3": {"Hf": 16.3, "Cu": 18.2, "Ga": 20.0}}, "structure": {"cell": {"a": 4.012, "b": 3.376, "c": 10.44}, "sites": [["Hf", "2a", 0, 0, 0], ["Hf", "2b", 0.5, 0, 0.3142], ["Cu", "2a", 0, 0, 0.7294], ["Ga", "2b", 0.5, 0, 0.5879]], "relaxed_in": "r²SCAN", "starting_structure": "a calculated one from the Alexandria database"}, "ground_state": {"method": "r²SCAN", "program": "our DFT code", "energy_above_hull_meV_per_atom": 50, "magnetic_order": "none"}, "run_times": {"this_property": ["Our DFT code, r²SCAN single point with Bader charges (4 atoms, 2,940 k-points): 64 s on 4 vCPUs (AMD EPYC)."]}}